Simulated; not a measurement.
{"formula": "Ca8Pd3Ag2", "space_group": "Cmmm", "property": "optical response and colour of a metal", "method": {"name": "r²SCAN", "program": "dft", "known_error": "In our tests on 21 metals, its reflectance near 633 nm missed the measured one by 4 percentage points in the median, but by 19 to 28 in copper, TiN and AuAl₂, and in an earlier test by 38 in VN."}, "notes": ["The spectrum is that of independent particles, without local fields or spin–orbit coupling. The free electrons' damping isn't calculated, but taken as 0.1 eV. The transitions between bands are smeared by 0.1 eV, and their lifetimes, which would smooth peaks and dips, are left out.", "A reflectance is a flat surface's at normal incidence, and the colour is that of its mirror reflection in daylight. They and ε are means over polarisations. The film is free-standing and has that mean ε, and the sunlight is AM1.5G. The sphere is far smaller than the wavelength, and a value for a range is a mean over photon energy.", "The lowest plasmon is taken as the first energy at which ε₁ rises through zero with an ε₂ under 2, or under 5 if that zero is sharp. The strongest peak of energy loss can lie far higher. Over 8 eV ε₁ often grazes zero, so the plasmon can be many eV wide, and another zero could have counted. Its energy hasn't been tested against measurement."], "structure": {"cell": {"a": 10.096, "b": 14.39, "c": 5.066}, "sites": [["Ca", "4i", 0, 0.1197, 0], ["Ca", "4i", 0, 0.3815, 0], ["Ca", "8q", 0.2486, 0.3812, 0.5], ["Pd", "2c", 0.5, 0, 0.5], ["Pd", "4g", 0.2514, 0, 0], ["Ag", "4j", 0, 0.2522, 0.5]], "relaxed_in": "r²SCAN", "starting_structure": "a calculated one from the Alexandria database"}, "values": {"unscreened_plasma_energy_of_free_electrons_eV": 3.1, "least_unscreened_plasma_energy_over_polarisations_eV": 3.02, "polarisation_of_plasmon_and_onset": "none, as they are those of the mean ε", "lowest_plasmon_eV": 9.84, "interband_onset_eV": null, "reflectance_percent": {"450 nm": 59, "550 nm": 68, "633 nm": 70, "650 nm": 70}, "permittivity_at_633_nm": {"ε1": -10, "ε2": 9.0}, "interband_ε2": {"0.5 eV": 57, "0.75 eV": 45, "1 eV": 38, "1.25 eV": 31, "1.5 eV": 19, "2 eV": 8.3, "3 eV": 2.8, "5 eV": 3.1}, "plasmonic_quality_−ε1/ε2_at_633_nm": 1.2, "colour_CIELAB": {"L*": 86, "a*": -2, "b*": 8, "C*": 8}, "sunlight_absorbed_by_an_opaque_piece_percent": 33, "daylight_through_a_10_nm_film_percent": 48, "width_of_hyperbolic_range_eV": 0.0, "absorption_of_a_small_sphere_in_water_um2_per_um3": {"400 to 700 nm": 52, "700 to 1350 nm": 4.9}, "mean_interband_ε2_from_800_to_2500_nm": 37}, "ground_state": {"method": "r²SCAN", "program": "dft", "energy_above_hull_meV_per_atom": 82, "magnetic_order": "none"}, "notes_on_the_results": {"notes": ["The free electrons' plasma energy is 3.10 eV (3.1 along a, 3.2 along b and 3.0 along c). The mean ε₁ first rises through zero at 4.18 eV, but with an ε₂ of 2.7 that is too damped to count as a plasmon. With such a loss a zero counts only if its width is under a fifth of its energy, and this one's width is 1.60 eV. The lowest zero that is sharp, or has little loss, is the plasmon at 9.84 eV.", "Up to 8 eV, the mean ε₂ of the transitions between bands has local peaks of 3.4 at 3.7 eV and 4.4 at 5.9 eV. It is already over 1 at 0.3 eV, the lowest energy that is looked at, so no onset is given. A clear window, in which it stays under 1 just above the plasmon, is looked for only where the plasmon lies under 5 eV.", "At 633 nm, depending on the polarisation, it reflects 70% along a, 73% along b and 68% along c, a contrast of 6 points by the unrounded values.", "Between 0.5 and 5 eV, a small sphere of it in water absorbs with its most prominent peak at 2.98 eV, where its cross-section for each volume is 98 μm² per μm³ and ε is −3.2 + 2.8i for the polarisation that absorbs most. The sphere's plasmon needs ε₁ near −3.5 and a small ε₂.", "From 4.06 eV to 4.26 eV, ε₁ is negative for one polarisation and positive for another, and that is the widest of several such stretches. But to count as hyperbolic it has to be larger in size than ε₂ in both, and no such range is 0.05 eV wide. Within that stretch it comes nearest at 4.20 eV, where ε is 0.43 + 2.8i along a, −0.38 + 2.6i along b and 0.12 + 2.7i along c."]}, "run_times": {"this_property": ["r²SCAN single point with independent-particle optics (13 atoms, 180 k-points, 90-point k-mesh for the optics, 244 bands, k·p interpolation between the k-points): 3.1 min on 4 vCPUs (Intel Xeon)."]}}